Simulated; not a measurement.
{"formula": "Ba2Au7In", "space_group": "P-4m2", "property": "band gap", "method": {"name": "HSE06, without phonons or spin–orbit coupling", "program": "dft", "known_error": "In our tests HSE06 closed several narrow gaps, of up to 0.3 eV, and an optical one of 0.75 eV. A zero can also be false where the real crystal has a lower symmetry."}, "structure": {"cell": {"a": 4.552, "c": 11.951}, "sites": [["Ba", "2g", 0, 0.5, 0.2357], ["Au", "1a", 0, 0, 0], ["Au", "1b", 0.5, 0.5, 0], ["Au", "1c", 0.5, 0.5, 0.5], ["Au", "2g", 0, 0.5, 0.6381], ["Au", "2g", 0, 0.5, 0.8634], ["In", "1d", 0, 0, 0.5]], "relaxed_in": "r²SCAN", "starting_structure": "a calculated one from the Alexandria database"}, "values": {"band_gap_eV": 0.0, "band_gap_with_spin_orbit_eV": null}, "ground_state": {"method": "r²SCAN", "program": "dft", "energy_above_hull_meV_per_atom": 36, "band_gap_eV": 0.0, "band_gap_with_spin_orbit_eV": 0.0, "magnetic_order": "none"}, "notes_on_the_results": {"notes": ["HSE06 with spin–orbit coupling wasn't run, since so plain a metal would have no gap with it either."]}, "run_times": {"this_property": ["HSE06 single point with band energies (10 atoms, 72 k-points, bands at 7 k-points): 77 s on 16 vCPUs (Intel Xeon)."]}}